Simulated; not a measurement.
{"formula": "FeSbO2F2", "space_group": "C2/c", "property": "magnetic ordering temperature, exchange couplings and magnons", "method": {"name": "r²SCAN linear response, with a classical Monte Carlo", "program": "The DFT code and UppASD 6.0.2"}, "notes": ["The spins are turned slightly, with all the electrons free to relax, and the energy is mapped on E = −Σ J e·e over pairs of unit vectors, so a positive J favours parallel spins.", "The magnons are from linear spin-wave theory without anisotropy.", "The response leaves out the U with which the crystal was relaxed.", "The Curie–Weiss temperature is much rougher than an ordering temperature, and can have the wrong sign where couplings compete.", "A coupling's neighbours are the number of such pairs that an atom of its first site has, on average.", "With the same couplings, quantum spins S would have mean-field and Curie–Weiss temperatures (S + 1)/S times as large as these classical ones.", "The values leave out spin–orbit coupling.", "The remaining notes are on the crystal's structure and ground state.", "In our tests on oxides, the gap in r²SCAN with a U missed measured ones by 0.5 eV on average, and was about as often too wide as too narrow.", "r²SCAN+U can choose the wrong magnetic order, or give one to a crystal that really has none."], "structure": {"cell": {"a": 11.917, "b": 4.989, "c": 5.512, "beta": 103.85}, "sites": [["Fe", "4c", 0.25, 0.25, 0], ["Sb", "4e", 0, 0.1836, 0.25], ["O", "8f", 0.0979, 0.0886, 0.9705], ["F", "8f", 0.1975, 0.4507, 0.6809]], "relaxed_in": "r²SCAN+U (U = 2.5 eV on Fe)", "starting_structure": "a measured one from the Crystallography Open Database"}, "values": {"neel_temperature_K": 213, "mean_field_temperature_K": 342, "curie_weiss_temperature_K": -359, "model_keeps_the_order": true, "magnon_bandwidth_meV": 38, "fastest_magnon_speed_km_per_s": 15, "slowest_magnon_speed_km_per_s": 7.5, "mean_spins_with_what_they_induce_μB": {"Fe": 4.92}, "chief_couplings": [{"pair": "Fe–Fe", "distance_Å": 3.72, "neighbours": 4, "spins": "opposed", "J_meV": -20.5}, {"pair": "Fe–Fe", "distance_Å": 5.94, "neighbours": 2, "spins": "parallel", "J_meV": -1.1}, {"pair": "Fe–Fe", "distance_Å": 6.46, "neighbours": 2, "spins": "opposed", "J_meV": -4.0}, {"pair": "Fe–Fe", "distance_Å": 6.46, "neighbours": 2, "spins": "opposed", "J_meV": 0.0}]}, "ground_state": {"method": "r²SCAN+U", "program": "dft", "energy_above_hull_meV_per_atom": 0, "magnetic_order": "antiferromagnetic"}, "notes_on_the_results": {"notes": ["In this calculation it is an insulator. The moment on O (0.13 μB) counts as induced, and not as a spin. Induced moments are by Hirshfeld's partitioning.", "All of one atom's couplings add up to: Fe +88.4 meV. In such a sum each counts as positive where it favours this order. The model fades them out between 7 and 14 Å, and each sum is of the faded ones, though the chief couplings are given whole. In the model, parallel spins lie 91 meV per spin above this order, with the structure held.", "In the model this order is stable against every small turn, so no spiral, canting or other order lies lower.", "The response is on a k-mesh of 60 points, with a smearing of 0.05 eV.", "For Cr, Mn, Fe and Ni, r²SCAN's couplings are usually too strong (judging by Alaei et al., arXiv:2504.15764). Classical spins order too low, which partly hides that in the temperature."]}, "run_times": {"this_property": ["r²SCAN single point (24 atoms, 48 k-points, spin-polarised, light settings): 22 s on 16 vCPUs (AMD EPYC).", "r²SCAN single point with exchange couplings (24 atoms, 60 k-points, spin-polarised): 2.8 min on 16 vCPUs (Intel Xeon).", "UppASD, classical Heisenberg Monte Carlo temperature scan with the model's ground state and spin waves (4 spins and 292 couplings per cell, supercells of some thousands of spins): 2.8 min on 2 vCPUs (AMD EPYC).", "Together these used 56 vCPU-minutes."]}}